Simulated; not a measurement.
{"reaction": "[ZnHBr]2 → 2 ZnHBr", "what": "Splitting the dimer of bromohydridozinc, in the gas", "about": "Each species is calculated as one uncharged molecule in vacuum, in its lowest form found, whatever its form in a real solid, liquid or vapour. Molecules are chosen to fill series, and some have never been made.", "series": ["Splitting the dimer of ZnBrZ, in the gas", "Splitting the dimer of ZnHZ, in the gas"], "method": {"program": "The DFT code, in Gaussian basis sets, with all electrons and scalar relativity (X2C).", "structures": "Shapes, conformers and spins were searched with the learned potential OrbMol-v2. The lowest few of each spin were then relaxed in PBE0-D3(BJ), which also gave the harmonic vibrations. That used x2c-TZVPPall on C and H, and the energies' basis on other atoms.", "energies": "Single points on those structures, each with a search for lower electronic states, in x2c-TZVPPall (quadruple zeta from K on) with added diffuse functions, and with no counterpoise correction. Open shells are unrestricted, and so is a singlet where that lowers it. Each species has the spin that is lowest in ωB97M-V, which is the main method. ωB97M(2) is a double hybrid.", "CCSD(T)": "On restricted Hartree–Fock orbitals, in x2c-TZVPPall, plus MP2's change on going to x2c-QZVPPall with added diffuse functions. Hf to Hg instead have cc-pwCVTZ-PP and cc-pwCVQZ-PP, with core potentials. The valence is correlated, with any shells just under it, and the rest is frozen. It isn't extrapolated to a complete basis.", "thermal_terms": "An ideal gas at 1 bar, of rigid rotors with PBE0-D3(BJ)'s unscaled harmonic vibrations. The entropy of modes under about 100 cm⁻¹ is damped by Grimme's formula. Only one conformer counts, so entropies and free energies of floppy molecules are rough. All the methods share these terms, and the spin–orbit shift.", "charges_and_bond_orders": "Intrinsic charges and spin populations come from the DFT code's own form of intrinsic atomic orbitals, and bond orders are Wiberg–Mayer indices in similar orbitals.", "spin_orbit_coupling": "Only degenerate radicals' first-order lowering is counted, from their PBE0 orbitals, or for a free atom from the DFT code's built-in PBE atom."}, "check_against_measurements": "This reaction counts as unchecked, as the check had too few cases like it. On 20 measured enthalpies of splitting dimers (halides of Li, Na, K, Al, Ga, In, Sn and Fe, and Al2Me6), ωB97M-V is off by a mean of 5 kJ/mol (3.1%), and passes the marks that were set beforehand.", "check_of_the_search": "Of 139 random reactions that were searched again, with 2.5 times the effort and other random starts, 0 of 263 species and 2 of 32 saddles came out over 4 kJ/mol lower. The largest fall in a barrier was 41 kJ/mol (13%). The reaction enthalpies moved by a mean of 0.1 kJ/mol (0.04%). That leaves out 1 whose repeat hadn't ended.", "products_less_reactants": {"enthalpy_at_298_K_kJ_per_mol": {"ωB97M-V": 68.2, "PBE0-D3(BJ)": 72.3, "r²SCAN-D4": 73.4, "ωB97M(2)": 68.7, "CCSD(T)": 75.3}, "agreement": "The 5 values agree on its sign. They span 7 kJ/mol, or 10% of ωB97M-V's.", "its_parts_kJ_per_mol": {"ωB97M-V electronic energy": 69.3, "spin–orbit shift": 0.0, "PBE0-D3(BJ) zero-point energy": 0.1, "heating to 298 K": -1.2}, "PBE0-D3(BJ)_entropy_at_298_K_J_per_mol_K": 132, "ωB97M-V_Gibbs_energy_at_1_bar_kJ_per_mol": {"298 K": 29, "500 K": 0, "700 K": -27}, "D3(BJ)_dispersion's_part_of_PBE0's_value_kJ_per_mol": 11.4}, "ceilings_on_the_rate": {"method": "A rough ceiling, as no path was searched: the equilibrium constant, times the rate at which the two products would rejoin if every collision of hard spheres 5 Å across did so, and at most kT/h. A barrier to rejoining, a change of spin or the need to line up makes the real rate lower, perhaps by powers of ten. It's the forward rate alone, in the high-pressure limit, so a small molecule at a reactor's pressure can be far slower, and a surface far faster. The rates aren't checked against measurements, and an error of 10 kJ/mol changes one 8-fold at 300 °C. The methods share their entropies, whose error can be tenfold too, and isn't in the spread.", "200 °C": {"log10_of_the_rate_per_s": {"ωB97M-V": 8.9, "PBE0-D3(BJ)": 8.4, "r²SCAN-D4": 8.3, "ωB97M(2)": 8.8, "CCSD(T)": 8.1}, "spread_across_methods_in_powers_of_ten": 0.8, "in_ωB97M-V": {"set_by": "the products' parting", "ΔH_kJ_per_mol": 67, "log10_of_the_prefactor_of_exp(−ΔH/RT)_per_s": 16.2}}, "300 °C": {"log10_of_the_rate_per_s": {"ωB97M-V": 10.2, "PBE0-D3(BJ)": 9.8, "r²SCAN-D4": 9.7, "ωB97M(2)": 10.1, "CCSD(T)": 9.6}, "spread_across_methods_in_powers_of_ten": 0.6, "in_ωB97M-V": {"set_by": "the products' parting", "ΔH_kJ_per_mol": 66, "log10_of_the_prefactor_of_exp(−ΔH/RT)_per_s": 16.2}}, "400 °C": {"log10_of_the_rate_per_s": {"ωB97M-V": 11.1, "PBE0-D3(BJ)": 10.8, "r²SCAN-D4": 10.7, "ωB97M(2)": 11.1, "CCSD(T)": 10.6}, "spread_across_methods_in_powers_of_ten": 0.5, "in_ωB97M-V": {"set_by": "the products' parting", "ΔH_kJ_per_mol": 65, "log10_of_the_prefactor_of_exp(−ΔH/RT)_per_s": 16.1}}}, "species": [{"species": "[ZnHBr]2", "name": "bromohydridozinc dimer", "formula": "H2Br2Zn2", "spin": "singlet", "starts_relaxed": {"by the learned potential": 48, "by DFT, until clearly higher": 4}, "in_PBE0-D3(BJ)": {"bonds_to_the_centre": [{"ligand": "H", "count": 2, "distances_Å": {"Zn–H": 1.524}, "bond_order": 0.63, "relaxed_force_constant_N_per_m": 224, "ligand's_intrinsic_charge_e": -0.46}, {"ligand": "Br", "count": 2, "binds": "bridging", "distances_Å": {"Zn–Br": [2.442, 2.443]}, "sum_of_those_bonds'_orders": 0.45, "ligand's_intrinsic_charge_e": -0.7}], "angles_degrees": {"Br–Zn–Br": [95], "Br–Zn–H": [133]}, "distance_between_the_centres_Å": 3.315, "bond_order_between_the_centres": 0.0, "centre's_charge_e": {"intrinsic": 1.16, "Bader": 0.87}, "dipole_moment_D": 0.01, "highest_filled_level_eV": -8.18, "orbital_gap_eV": 7.35, "zero_point_energy_kJ_per_mol": 38.3, "entropy_at_298_K_J_per_mol_K": 380, "strongest_harmonic_infrared_bands_[cm⁻¹,km/mol]": [[205, 80], [380, 128], [443, 203], [1956, 250]], "atoms_Å": "Zn 0.000 0.000 0.000; H 0.028 0.827 1.280; Br -1.733 -0.405 -1.674; Zn -0.063 -1.800 -2.783; H -0.091 -2.629 -4.061; Br 1.671 -1.394 -1.109"}}, {"species": "ZnHBr", "name": "bromohydridozinc", "formula": "HBrZn", "spin": "singlet", "starts_relaxed": {"by the learned potential": 8, "by DFT, until clearly higher": 3}, "in_PBE0-D3(BJ)": {"bonds_to_the_centre": [{"ligand": "H", "count": 1, "distances_Å": {"Zn–H": 1.508}, "bond_order": 0.64, "relaxed_force_constant_N_per_m": 237, "ligand's_intrinsic_charge_e": -0.44}, {"ligand": "Br", "count": 1, "distances_Å": {"Zn–Br": 2.218}, "bond_order": 0.44, "relaxed_force_constant_N_per_m": 216, "ligand's_intrinsic_charge_e": -0.69}], "angles_degrees": {"Br–Zn–H": [180]}, "centre's_charge_e": {"intrinsic": 1.13, "Bader": 0.83}, "dipole_moment_D": 1.54, "highest_filled_level_eV": -8.37, "orbital_gap_eV": 7.66, "zero_point_energy_kJ_per_mol": 19.2, "entropy_at_298_K_J_per_mol_K": 256, "strongest_harmonic_infrared_bands_[cm⁻¹,km/mol]": [[318, 20], [441, 115], [2014, 87]], "atoms_Å": "Zn 0.000 0.000 0.000; H -1.155 0.510 0.823; Br 1.700 -0.750 -1.211"}}], "notes_on_the_results": {"remarks": ["The dimer is bridged by 2 Br."]}, "run_times": ["search over shapes, conformers and spins, with the learned potential OrbMol-v2, 2 runs (3 to 6 atoms): 12 to 38 s each on 4 vCPUs (AMD EPYC, Intel Xeon).", "PBE0-D3(BJ) relaxations and vibrations, in the DFT code, 2 runs (3 to 6 atoms): 95 to 576 s each on 4 vCPUs (AMD EPYC).", "single points in four functionals, with PBE0's charges and bond orders, in the DFT code, 2 runs (3 to 6 atoms): 42 to 100 s each on 4 vCPUs (AMD EPYC).", "CCSD(T) in a triple-zeta basis, and MP2 in a quadruple-zeta one, in the DFT code (6 atoms): 95 s on 16 vCPUs (AMD EPYC).", "CCSD(T) in a triple-zeta basis, and MP2 in a quadruple-zeta one, in the DFT code (3 atoms): 11 s on 4 vCPUs (AMD EPYC)."]}